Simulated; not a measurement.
{"formula": "V5CrFe4", "space_group": "P4/mmm", "property": "magnetic moments under pressure", "method": {"name": "r²SCAN, from cells of slightly less and more volume with the shape and atoms relaxed, at 0 K", "program": "dft", "known_error": "In our tests of r²SCAN on three strongly magnetic metals, the net moment's fall with pressure was within 12% of the measured one in two of them, but three times too small in YFe₂, and in 29 crystals whose d ln m/d ln V was 1 or more, another meta-GGA found no magnetic order in half, and typically differed by a factor of two in the rest."}, "notes": ["r²SCAN can give V, Cr or Mn moments that are too large, or that the real metal lacks, and may then make it far too soft. In one test, on ten metals in which a third or more of the atoms were of those elements and had at least 1 μB, three bulk moduli were 24 to 43% below the measured ones, and the rest within 18%.", "The remaining notes are on the crystal's structure and ground state.", "r²SCAN puts the magnetic metals Cr, Fe and Co too low in energy beside many of their compounds, so one that has been made can seem unstable, most of all where that element is among its competing phases.", "r²SCAN can give a metal moments that are too large, or that the real one lacks, and can choose the wrong order."], "values": {"log_moment_slope_with_log_volume": 2.58, "hydrostatic_bulk_modulus_GPa": 110}, "structure": {"cell": {"a": 2.949, "c": 14.702}, "sites": [["V", "1a", 0, 0, 0], ["V", "2g", 0, 0, 0.1999], ["V", "2g", 0, 0, 0.3994], ["Cr", "1d", 0.5, 0.5, 0.5], ["Fe", "2h", 0.5, 0.5, 0.1011], ["Fe", "2h", 0.5, 0.5, 0.3019]], "relaxed_in": "r²SCAN", "starting_structure": "a calculated one from the Alexandria database"}, "ground_state": {"method": "r²SCAN", "program": "dft", "energy_above_hull_meV_per_atom": 26, "magnetic_order": "ferrimagnetic"}, "notes_on_the_results": {"notes": ["With 2% less and more volume (steps of 0.02 in ln V), and the shape and atoms relaxed, in the same magnetic order, the pressure changes by +2.21 and −2.21 GPa, which is a bulk modulus of 110 GPa. Each 1% of volume changes a by 0.33% and c by 0.34%.", "The integral of the spin density's size, which is 2.12 μB per atom, changes by −5.59% when squeezed and by +4.72% when stretched, so d ln m/d ln V is 2.58. The net moment changes by +0.160 and −0.078 μB per formula unit."]}, "run_times": {"this_property": ["r²SCAN relaxation in a fixed cell, 5 runs (10 atoms, 676 k-points, spin-polarised): from 19 s (2 steps) to 43 s (3 steps) on 16 vCPUs, summing to 2.4 min."]}}